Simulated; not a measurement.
{"subject": "A step of wet etching: the Si–N bond of Si(NH₂)₃–NH₂, attacked in water by F⁻, with 3 further water molecules", "context": "The cluster is a free molecule that stands for one site of silicon nitride, with no lattice to hold it. The etchant is met in ammonium fluoride and buffered HF. Clusters and etchants are crossed systematically, so this needn't be a workable etch, and one step's rate isn't a film's etch rate.", "cluster_smiles": "N[Si:1](N)(N)[NH2:2]", "etchant_smiles": "[F-:3]", "numbered_atoms": "1 is the centre, 2 leaves it, and 3 or an atom like it attacks. Protons on N, O, S and halogens are free to move, so the names are of the starting forms.", "total_charge": -1, "method": {"search": "A learned potential (OrbMol-v2), with a correction for the solvent that we fitted to DFT, searched at random for the complexes, intermediates and saddles, with protons passing directly or by way of the other molecules. It kept only paths on which the named etchant breaks the named bond, though a water may bind the centre too, and which leave the cluster's other bonds whole. So an attack by another of the molecules, on another bond or on a capping group may be faster. Most of that search ran on a quicker network that we taught to copy the potential, which then refined the lowest. All structures are closed shells, so no path by way of radicals, or of the solid's own electrons and holes, was searched.", "structures_and_vibrations": "B3LYP-D4 in PySCF, in a C-PCM continuum of water with SMD's radii (but at least 2 Å for metals), then converged the lowest candidates, followed each saddle downhill to both its ends by relaxations in short steps, and gave the vibrations, by differences of its forces. Its basis is def2-SVP on H to F, and def2-TZVP on heavier atoms without the main groups' f functions, with diffuse functions on N, chalcogens and halogens. Every structure, vibration and energy here is from DFT or beyond. ", "energies": "Final energies are single points by PySCF, in the def2-TZVPD basis with density fitting, in SMD's continuum of water at 25 °C, with SMD18's radii for Br and I and at least 2 Å for each metal. Elements past Kr have def2's scalar-relativistic core potentials, and there is no other relativity, no spin–orbit coupling and no counterpoise correction. The second continuum is C-PCM, with 1.2 times the van der Waals radii (1.32 Å for H, and at least 2.4 Å for metals) and no surface tensions. The values in a vacuum are on the same structures. There most ions with two or more negative charges don't bind their last electrons, which only the basis holds in. CCSD(T) is a composite estimate of its basis limit in a vacuum, with ωB97M-V's solvation energy added: Hartree–Fock in quadruple zeta, MP2's correlation extrapolated from triple and quadruple zeta (both by PySCF), and Psi4's DLPNO-CCSD(T) less its local MP2 in triple zeta, with its normal cut-offs, but for a tight one on pairs and looser ones on triples. The bases are jun-cc-pV(n+d)Z for H, B to F and Al to Cl, cc-pwCVnZ for the d block, and aug-cc-pwCVnZ less its highest diffuse shell for the heavier p block, with core potentials from Cu on. The d block's outer cores and the heavier p block's d shells are correlated, and other cores are frozen. On 14 small reactions of ours, the local approximation was 0.014 eV (0.6% of their mean size) from canonical CCSD(T) on average, and at most 0.04 eV (3%), and bound every complex a little too weakly.", "charges_and_bond_orders": "Charges, Wiberg's bond orders (both in intrinsic atomic orbitals) and frontier levels are ωB97M-V's in SMD. Atoms are numbered by their lines in that point's own structure, and angles are in degrees.", "free_energies": "A free energy adds to each method's energy the zero-point and thermal terms of a rigid rotor and harmonic oscillator, with Grimme's free-rotor entropy for soft modes, at 1 mol/L. Each state is the lowest arrangement that was found for it, with no symmetry number or entropy of conformers, so values are for one bond. Changes of conformer and of hydrogen bonds, the moves of protons away from an intermediate's centre or within the reactants' and products' complexes, and a metal's uptake of water are all taken to be fast.", "barriers_and_rates": "The barrier is the largest rise in free energy along the path, from the separate reactants, their complex, or any intermediate that is reached before that rise's top. B3LYP-D4, with estimated thermal terms, judges which minima off the path are so reached. But where such a minimum seemed deep enough to raise the barrier, and its way in lay within about 30 kJ/mol of that top, ωB97M-V at 25 °C settles it for all methods. Every method's barrier is along the path that is lowest by ωB97M-V, which needn't be its own lowest. Rates are Eyring's, with no tunnelling or recrossing. The continuum is that of pure water at 25 °C at every temperature, which is a rough stand-in for a hot or concentrated bath, and its own entropy is counted in the energy. Bringing molecules together costs a gas's entropy here, so a barrier from the separate reactants probably grows too fast with temperature, by roughly 15 kJ/mol in 100 K, and these rates give no reliable activation energy."}, "known_errors": "These calculations missed their check against measurements, in every method. On 31 measured rates of molecules in water, ωB97M-V's barriers are 13 kJ/mol (17%) off on average, which is over a hundredfold in rate. It orders 49 of 53 clearly different pairs of molecules' rates rightly, but its differences are about as far off as the measured ones are large. Against 19 etch rates of Si, Ge and their compounds, each taken as one site's barrier, it's 27 kJ/mol (30%) off, and orders only 16 of 21 clear pairs rightly, so it doesn't predict selectivities. Its 22 activation energies are 30 kJ/mol (51%) too low on average. No molecule tested an oxidation, fluoride's attack on Si, or any bond of Si or Ge but Si–O, and nothing tested HfO₂, ZrO₂, a low-k film or any III–V compound but AlN. For Si–N bonds, ωB97M-V's barriers are 38 kJ/mol (40%) too low on average against six etch rates of silicon nitride, and they wrongly make it faster than silica in dilute HF. In our own tests, three new searches in place of the one, with an earlier and less thorough way of following them up, moved 102 barriers by 4 kJ/mol (6%) on average, 13 of them by over 10, and by at most 26. Converging and vibrating the structures again in a triple-zeta basis on every atom moved 21 smaller cases' barriers by 1.2 kJ/mol (1.4%) on average, and by at most 4. The forces leave out the grid's response. Adding it, on a finer grid, moved 34 structures' free energies by 0.3 kJ/mol on average (0.4% of a typical barrier), and by at most 3.", "separate_reactants": {"about": "The zero of every level is the cluster alone at 1 mol/L, and the etchant together with its waters at 1 mol/L, each in the continuum.", "cluster": {"centre": "Si2", "centre's_charge": 1.73, "centre's_neighbours": [{"atoms": "Si2–N5", "group": "NH₂, which leaves", "length_ang": 1.724, "bond_order": 0.8, "charge": -1.06, "hydrogen_bonds_accepted": 0}, {"atoms": "Si2–N1", "group": "NH₂", "length_ang": 1.724, "bond_order": 0.8, "charge": -1.06, "hydrogen_bonds_accepted": 0, "angle_from_the_leaving_atom": 103}, {"atoms": "Si2–N3", "group": "NH₂", "length_ang": 1.724, "bond_order": 0.8, "charge": -1.06, "hydrogen_bonds_accepted": 0, "angle_from_the_leaving_atom": 103}, {"atoms": "Si2–N4", "group": "NH₂", "length_ang": 1.724, "bond_order": 0.8, "charge": -1.06, "hydrogen_bonds_accepted": 0, "angle_from_the_leaving_atom": 123}], "highest_filled_eV": -9.204, "lowest_empty_eV": 0.841}, "etchant_with_its_waters": {"molecules": "F⁻ + 3 H₂O", "highest_filled_eV": -11.043, "imaginary_modes_counted_as_real_per_cm": ["44i"]}}, "mechanism": "associative: the centre takes a new group, and the bond breaks afterwards", "lowest_path_found": [{"point": "the reactants' complex", "molecules": "SiH₈N₄ + F⁻ + 3 H₂O", "free_energy_at_25_C_kJ_per_mol": {"ωB97M-V": 26.2, "PBE0-D3(BJ)": 21.3, "r²SCAN-D4": 18.8, "LC-ωPBE-D3(BJ)": 28.0, "CCSD(T)": 28.2, "ωB97M-V in C-PCM": 32.4}, "energy_without_thermal_terms_by_ωB97M-V_kJ_per_mol": -39.2, "centre": "Si2", "centre's_charge": 1.74, "centre's_neighbours": [{"atoms": "Si2–N5", "group": "NH₂, which leaves", "length_ang": 1.738, "bond_order": 0.75, "charge": -1.03, "hydrogen_bonds_accepted": 1}, {"atoms": "Si2–N1", "group": "NH₂", "length_ang": 1.719, "bond_order": 0.82, "charge": -1.05, "hydrogen_bonds_accepted": 0, "angle_from_the_leaving_atom": 107}, {"atoms": "Si2–N3", "group": "NH₂", "length_ang": 1.74, "bond_order": 0.75, "charge": -1.02, "hydrogen_bonds_accepted": 1, "angle_from_the_leaving_atom": 103}, {"atoms": "Si2–N4", "group": "NH₂", "length_ang": 1.715, "bond_order": 0.82, "charge": -1.06, "hydrogen_bonds_accepted": 0, "angle_from_the_leaving_atom": 118}]}, {"point": "saddle 1", "what": "Between the two ends of its descents, Si2–F6 forms.", "unstable_mode_per_cm": "164i", "that_mode_mostly_changes": ["Si2–F6"], "free_energy_at_25_C_kJ_per_mol": {"ωB97M-V": 74.1, "PBE0-D3(BJ)": 75.1, "r²SCAN-D4": 67.3, "LC-ωPBE-D3(BJ)": 80.7, "CCSD(T)": 80.3, "ωB97M-V in C-PCM": 76.2}, "energy_without_thermal_terms_by_ωB97M-V_kJ_per_mol": -4.1, "centre": "Si2", "centre's_charge": 1.73, "centre's_neighbours": [{"atoms": "Si2–N5", "group": "NH₂, which leaves", "length_ang": 1.761, "bond_order": 0.71, "charge": -1.0, "hydrogen_bonds_accepted": 1}, {"atoms": "Si2–N1", "group": "NH₂", "length_ang": 1.731, "bond_order": 0.79, "charge": -1.05, "hydrogen_bonds_accepted": 0, "angle_from_the_leaving_atom": 118}, {"atoms": "Si2–N3", "group": "NH₂", "length_ang": 1.777, "bond_order": 0.7, "charge": -1.01, "hydrogen_bonds_accepted": 1, "angle_from_the_leaving_atom": 98}, {"atoms": "Si2–N4", "group": "NH₂", "length_ang": 1.732, "bond_order": 0.8, "charge": -1.05, "hydrogen_bonds_accepted": 0, "angle_from_the_leaving_atom": 115}, {"atoms": "Si2–F6", "group": "F", "length_ang": 2.358, "bond_order": 0.16, "charge": -0.76, "hydrogen_bonds_accepted": 1, "angle_from_the_leaving_atom": 79}]}, {"point": "intermediate 1", "what": "an adduct", "molecules": "SiH₈N₄F⁻ + 3 H₂O", "free_energy_at_25_C_kJ_per_mol": {"ωB97M-V": 56.7, "PBE0-D3(BJ)": 52.0, "r²SCAN-D4": 44.4, "LC-ωPBE-D3(BJ)": 62.5, "CCSD(T)": 56.0, "ωB97M-V in C-PCM": 56.0}, "energy_without_thermal_terms_by_ωB97M-V_kJ_per_mol": -27.1, "centre": "Si2", "centre's_charge": 1.75, "centre's_neighbours": [{"atoms": "Si2–N5", "group": "NH₂, which leaves", "length_ang": 1.852, "bond_order": 0.59, "charge": -1.01, "hydrogen_bonds_accepted": 1}, {"atoms": "Si2–N1", "group": "NH₂", "length_ang": 1.75, "bond_order": 0.77, "charge": -1.05, "hydrogen_bonds_accepted": 0, "angle_from_the_leaving_atom": 96}, {"atoms": "Si2–N3", "group": "NH₂", "length_ang": 1.781, "bond_order": 0.69, "charge": -1.0, "hydrogen_bonds_accepted": 1, "angle_from_the_leaving_atom": 91}, {"atoms": "Si2–N4", "group": "NH₂", "length_ang": 1.786, "bond_order": 0.68, "charge": -0.99, "hydrogen_bonds_accepted": 1, "angle_from_the_leaving_atom": 91}, {"atoms": "Si2–F6", "group": "F", "length_ang": 1.795, "bond_order": 0.41, "charge": -0.7, "hydrogen_bonds_accepted": 0, "angle_from_the_leaving_atom": 176}]}, {"point": "saddle 2", "what": "Between the two ends of its descents, H20 moves from O8 to N1.", "unstable_mode_per_cm": "1044i", "that_mode_mostly_changes": ["N1–H20", "O8–H20"], "free_energy_at_25_C_kJ_per_mol": {"ωB97M-V": 58.6, "PBE0-D3(BJ)": 49.5, "r²SCAN-D4": 40.5, "LC-ωPBE-D3(BJ)": 59.3, "CCSD(T)": 60.8, "ωB97M-V in C-PCM": 63.9}, "energy_without_thermal_terms_by_ωB97M-V_kJ_per_mol": -16.8, "centre": "Si2", "centre's_charge": 1.75, "centre's_neighbours": [{"atoms": "Si2–N5", "group": "NH₂, which leaves", "length_ang": 1.767, "bond_order": 0.72, "charge": -1.02, "hydrogen_bonds_accepted": 1}, {"atoms": "Si2–N1", "group": "NH₂", "length_ang": 1.903, "bond_order": 0.52, "charge": -0.9, "hydrogen_bonds_accepted": 1, "angle_from_the_leaving_atom": 90}, {"atoms": "Si2–N3", "group": "NH₂", "length_ang": 1.768, "bond_order": 0.73, "charge": -1.02, "hydrogen_bonds_accepted": 1, "angle_from_the_leaving_atom": 116}, {"atoms": "Si2–N4", "group": "NH₂", "length_ang": 1.764, "bond_order": 0.73, "charge": -1.0, "hydrogen_bonds_accepted": 1, "angle_from_the_leaving_atom": 121}, {"atoms": "Si2–F6", "group": "F", "length_ang": 1.764, "bond_order": 0.44, "charge": -0.68, "hydrogen_bonds_accepted": 0, "angle_from_the_leaving_atom": 89}], "other_changing_bonds": [{"atoms": "N1–H20", "length_ang": 1.309, "bond_order": 0.44}, {"atoms": "O8–H20", "length_ang": 1.215, "bond_order": 0.44}]}, {"point": "intermediate 2", "what": "an adduct", "molecules": "SiH₉N₄F + OH⁻ + 2 H₂O", "free_energy_at_25_C_kJ_per_mol": {"ωB97M-V": 39.3, "PBE0-D3(BJ)": 37.1, "r²SCAN-D4": 28.6, "LC-ωPBE-D3(BJ)": 43.0, "CCSD(T)": 40.6, "ωB97M-V in C-PCM": 42.5}, "energy_without_thermal_terms_by_ωB97M-V_kJ_per_mol": -34.6, "note": "It's the same molecule as intermediate 3, but for its conformer and any protons away from the centre, with a like group named as the one that leaves. So no saddle need be crossed between them.", "centre": "Si2", "centre's_charge": 1.76, "centre's_neighbours": [{"atoms": "Si2–N5", "group": "NH₂, which leaves", "length_ang": 1.743, "bond_order": 0.77, "charge": -1.06, "hydrogen_bonds_accepted": 0}, {"atoms": "Si2–N1", "group": "NH₃", "length_ang": 2.002, "bond_order": 0.41, "charge": -0.79, "hydrogen_bonds_accepted": 0, "angle_from_the_leaving_atom": 89}, {"atoms": "Si2–N3", "group": "NH₂", "length_ang": 1.766, "bond_order": 0.7, "charge": -1.02, "hydrogen_bonds_accepted": 1, "angle_from_the_leaving_atom": 118}, {"atoms": "Si2–N4", "group": "NH₂", "length_ang": 1.734, "bond_order": 0.78, "charge": -1.06, "hydrogen_bonds_accepted": 0, "angle_from_the_leaving_atom": 122}, {"atoms": "Si2–F6", "group": "F", "length_ang": 1.732, "bond_order": 0.47, "charge": -0.67, "hydrogen_bonds_accepted": 0, "angle_from_the_leaving_atom": 92}]}, {"point": "intermediate 3", "what": "an adduct", "molecules": "SiH₉N₄F + OH⁻ + 2 H₂O", "free_energy_at_25_C_kJ_per_mol": {"ωB97M-V": 39.2, "PBE0-D3(BJ)": 36.7, "r²SCAN-D4": 28.1, "LC-ωPBE-D3(BJ)": 42.1, "CCSD(T)": 40.2, "ωB97M-V in C-PCM": 44.7}, "energy_without_thermal_terms_by_ωB97M-V_kJ_per_mol": -35.5, "note": "It's the same molecule as intermediate 2, but for its conformer and any protons away from the centre, with a like group named as the one that leaves. So no saddle need be crossed between them.", "centre": "Si2", "centre's_charge": 1.76, "centre's_neighbours": [{"atoms": "Si2–N5", "group": "NH₃, which leaves", "length_ang": 2.001, "bond_order": 0.41, "charge": -0.79, "hydrogen_bonds_accepted": 0}, {"atoms": "Si2–N1", "group": "NH₂", "length_ang": 1.738, "bond_order": 0.77, "charge": -1.05, "hydrogen_bonds_accepted": 0, "angle_from_the_leaving_atom": 88}, {"atoms": "Si2–N3", "group": "NH₂", "length_ang": 1.741, "bond_order": 0.77, "charge": -1.06, "hydrogen_bonds_accepted": 0, "angle_from_the_leaving_atom": 89}, {"atoms": "Si2–N4", "group": "NH₂", "length_ang": 1.765, "bond_order": 0.71, "charge": -1.02, "hydrogen_bonds_accepted": 1, "angle_from_the_leaving_atom": 88}, {"atoms": "Si2–F6", "group": "F", "length_ang": 1.732, "bond_order": 0.47, "charge": -0.67, "hydrogen_bonds_accepted": 0, "angle_from_the_leaving_atom": 179}], "imaginary_modes_counted_as_real_per_cm": ["23i"]}, {"point": "saddle 3", "what": "Between the two ends of its descents, Si2–N5 breaks.", "unstable_mode_per_cm": "81i", "that_mode_mostly_changes": ["Si2–N5"], "free_energy_at_25_C_kJ_per_mol": {"ωB97M-V": 62.3, "PBE0-D3(BJ)": 62.4, "r²SCAN-D4": 54.1, "LC-ωPBE-D3(BJ)": 70.2, "CCSD(T)": 66.1, "ωB97M-V in C-PCM": 75.3}, "energy_without_thermal_terms_by_ωB97M-V_kJ_per_mol": -4.2, "centre": "Si2", "centre's_charge": 1.81, "centre's_neighbours": [{"atoms": "Si2–N5", "group": "NH₃, which leaves", "length_ang": 2.604, "bond_order": 0.15, "charge": -0.83, "hydrogen_bonds_accepted": 0}, {"atoms": "Si2–N1", "group": "NH₂", "length_ang": 1.732, "bond_order": 0.76, "charge": -1.02, "hydrogen_bonds_accepted": 1, "angle_from_the_leaving_atom": 83}, {"atoms": "Si2–N3", "group": "NH₂", "length_ang": 1.71, "bond_order": 0.84, "charge": -1.04, "hydrogen_bonds_accepted": 0, "angle_from_the_leaving_atom": 81}, {"atoms": "Si2–N4", "group": "NH₂", "length_ang": 1.728, "bond_order": 0.78, "charge": -1.02, "hydrogen_bonds_accepted": 1, "angle_from_the_leaving_atom": 80}, {"atoms": "Si2–F6", "group": "F", "length_ang": 1.665, "bond_order": 0.55, "charge": -0.63, "hydrogen_bonds_accepted": 0, "angle_from_the_leaving_atom": 174}], "other_imaginary_modes_counted_as_real_per_cm": ["12i"]}, {"point": "the products' complex", "molecules": "SiH₈N₃OF + NH₃ + OH⁻ + H₂O", "free_energy_at_25_C_kJ_per_mol": {"ωB97M-V": 0.6, "PBE0-D3(BJ)": 2.1, "r²SCAN-D4": -11.8, "LC-ωPBE-D3(BJ)": 6.8, "CCSD(T)": 2.2, "ωB97M-V in C-PCM": 9.4}, "energy_without_thermal_terms_by_ωB97M-V_kJ_per_mol": -74.1, "centre": "Si2", "centre's_charge": 1.8, "centre's_neighbours": [{"atoms": "Si2–N5", "group": "NH₃, which leaves", "length_ang": 4.068, "bond_order": 0, "charge": -0.86, "hydrogen_bonds_accepted": 1}, {"atoms": "Si2–N1", "group": "NH₂", "length_ang": 1.732, "bond_order": 0.79, "charge": -1.05, "hydrogen_bonds_accepted": 0}, {"atoms": "Si2–N3", "group": "NH₃", "length_ang": 2.018, "bond_order": 0.4, "charge": -0.78, "hydrogen_bonds_accepted": 0}, {"atoms": "Si2–N4", "group": "NH₂", "length_ang": 1.759, "bond_order": 0.72, "charge": -1.03, "hydrogen_bonds_accepted": 1}, {"atoms": "Si2–F6", "group": "F", "length_ang": 1.727, "bond_order": 0.47, "charge": -0.67, "hydrogen_bonds_accepted": 0}, {"atoms": "Si2–O8", "group": "OH", "length_ang": 1.665, "bond_order": 0.73, "charge": -0.99, "hydrogen_bonds_accepted": 0}], "imaginary_modes_counted_as_real_per_cm": ["32i"]}], "barrier": {"at_25_C_kJ_per_mol": {"ωB97M-V": 74.1, "PBE0-D3(BJ)": 75.1, "r²SCAN-D4": 67.3, "LC-ωPBE-D3(BJ)": 80.7, "CCSD(T)": 80.3, "ωB97M-V in C-PCM": 76.2}, "range_over_the_methods_kJ_per_mol": 13.4, "that_range_as_percent_of_ωB97M-V's_barrier": 18, "by_ωB97M-V_it_runs": "from the separate reactants to saddle 1", "its_parts_by_ωB97M-V_kJ_per_mol": {"energy_in_a_vacuum": -33.3, "the_continuum": 29.2, "zero_point_energy": 17.0, "thermal_enthalpy": -6.9, "minus_T_times_entropy": 68.0}, "the_same_rise_by_the_structures'_B3LYP-D4_kJ_per_mol": 83.3}, "rates": [{"celsius": 25, "barrier_by_ωB97M-V_kJ_per_mol": 74.1, "log10_of_the_rate_per_second_with_1_mol_per_L_of_etchant": {"ωB97M-V": -0.2, "PBE0-D3(BJ)": -0.4, "r²SCAN-D4": 1.0, "LC-ωPBE-D3(BJ)": -1.3, "CCSD(T)": -1.3, "ωB97M-V in C-PCM": -0.6}, "log10_of_the_dilute_rate_constant_from_the_separate_reactants_by_ωB97M-V_L_per_mol_s": -0.2}, {"celsius": 80, "barrier_by_ωB97M-V_kJ_per_mol": 86.1, "log10_of_the_rate_per_second_with_1_mol_per_L_of_etchant": {"ωB97M-V": 0.1, "PBE0-D3(BJ)": 0.0, "r²SCAN-D4": 1.1, "LC-ωPBE-D3(BJ)": -0.8, "CCSD(T)": -0.8, "ωB97M-V in C-PCM": -0.2}}], "net_reaction": {"about": "That bond's reaction with the neutral reagent, between separate molecules in the continuum with no explicit water, each at 1 mol/L but for water, which is pure. Against eight measured equilibria, ωB97M-V's net reactions are 28 kJ/mol (109%) too favourable for the four in which HF replaces a borate's OH, and 6 (47%) off on average for the rest. Against the NBS tables (Wagman et al., J. Phys. Chem. Ref. Data 11, Suppl. 2, 1982), ωB97M-V in SMD hydrates a lone HF 14 kJ/mol (43%) too weakly, and a water 4 kJ/mol (16%) too strongly, which by itself makes the side with HF too high.", "smiles": "F + N[Si](N)(N)N >> N + N[Si](N)(N)F", "free_energy_at_25_C_kJ_per_mol": {"ωB97M-V": -97.4, "PBE0-D3(BJ)": -93.3, "r²SCAN-D4": -100.8, "LC-ωPBE-D3(BJ)": -94.6, "CCSD(T)": -95.3, "ωB97M-V in C-PCM": -98.0}, "energy_without_thermal_terms_by_ωB97M-V_kJ_per_mol": -91.0}, "other_saddles_or_held_points": {"about": "These are the structures' own B3LYP-D4 energies, with no thermal terms, above the reactants' complex. None is on the paths above.", "list": [{"between": ["intermediate 3", "intermediate 1"], "is_a_saddle": true, "energy_kJ_per_mol": 34.8, "changing_bonds_ang": ["N–H 1.32", "O–H 1.21"]}, {"between": ["the reactants' complex", "intermediate 2"], "is_a_saddle": true, "energy_kJ_per_mol": 72.6, "changing_bonds_ang": ["N–H 1.22", "Si–F 1.90", "O–H 1.31"]}, {"between": ["the reactants' complex", "intermediate 3"], "is_a_saddle": true, "energy_kJ_per_mol": 72.6, "changing_bonds_ang": ["Si–F 1.90", "N–H 1.22", "O–H 1.31"]}]}, "starts_in_the_search": 9547, "series": ["Si–NH₂, with NH₂ or OH on the centre, in which what changes is the number of OH groups on the centre", "Si–NH₂, with NH₂ or F on the centre, in which what changes is the number of F groups on the centre", "Si–NH₂, with NH₂ or NHSiH₃ on the centre, in which what changes is the number of NHSiH₃ groups on the centre", "Si(NH₂)₃ bound to N, in which what changes is the group that leaves", "Si(NH₂)₃–NH₂ with each etchant"], "structures_ang": {"the separate cluster": ["N -1.198 -1.166 0.421", "Si 0.000 -0.001 -0.001", "N 0.064 1.573 0.702", "N -0.334 0.322 -1.661", "N 1.466 -0.730 0.536", "H -1.166 -1.616 1.333", "H -2.162 -1.032 0.125", "H -0.646 2.262 0.464", "H 0.356 1.682 1.670", "H -0.529 -0.448 -2.296", "H 0.169 1.063 -2.143", "H 2.333 -0.197 0.517", "H 1.647 -1.711 0.332"], "the reactants' complex": ["N -1.353 0.840 2.603", "Si -0.676 0.803 1.023", "N 0.194 2.161 0.370", "N 0.492 -0.450 1.084", "N -2.004 0.625 -0.084", "F 1.449 -1.298 -1.670", "O 1.357 1.299 -2.124", "O 2.757 -3.190 -0.499", "O -1.180 -1.529 -1.864", "H -2.165 1.425 2.791", "H -0.745 0.802 3.419", "H 1.050 2.424 0.859", "H -0.343 3.008 0.178", "H 0.962 -0.712 0.213", "H 0.260 -1.289 1.613", "H -2.162 1.359 -0.773", "H -2.899 0.305 0.283", "H 1.424 0.321 -1.979", "H 0.939 1.632 -1.292", "H 2.086 -3.783 -0.131", "H 2.238 -2.465 -0.953", "H -0.192 -1.476 -1.808", "H -1.489 -0.812 -1.260"], "saddle 1": ["N 0.313 1.529 -0.714", "Si 0.697 -0.155 -0.827", "N 2.128 -0.164 0.227", "N 1.263 -0.749 -2.352", "N -0.295 -1.288 0.085", "F -1.310 -0.124 -2.065", "O 1.169 0.677 2.740", "O -3.153 0.706 -0.464", "O -1.595 0.174 1.974", "H -0.576 1.829 -1.104", "H 0.476 1.979 0.184", "H 2.859 0.495 -0.042", "H 2.575 -1.074 0.347", "H 0.642 -0.643 -3.150", "H 2.222 -0.520 -2.608", "H 0.238 -2.017 0.562", "H -1.129 -0.423 1.297", "H 0.203 0.573 2.624", "H 1.545 0.372 1.865", "H -2.444 0.380 -1.096", "H -2.746 0.606 0.417", "H -2.057 -0.432 2.573", "H -1.025 -1.731 -0.472"], "intermediate 1": ["N 0.935 -2.541 0.981", "Si 0.503 -0.925 0.465", "N 1.447 -0.047 -0.763", "N -0.755 -0.038 1.371", "N -0.729 -1.457 -0.811", "F 1.663 -0.289 1.679", "O -1.785 0.718 -2.090", "O 0.400 2.463 -1.304", "O -0.903 2.677 1.146", "H 1.762 -2.710 1.548", "H 0.698 -3.349 0.414", "H 1.390 -0.420 -1.710", "H 2.429 0.093 -0.530", "H -0.609 -0.054 2.381", "H -1.712 -0.341 1.189", "H -1.491 -2.016 -0.420", "H -0.318 -2.037 -1.546", "H -1.411 -0.097 -1.613", "H -1.112 1.408 -1.921", "H -0.041 2.701 -0.458", "H 0.819 1.573 -1.093", "H -0.827 1.666 1.219", "H -0.352 3.020 1.865"], "saddle 2": ["N -0.470 -0.116 -1.219", "Si -0.031 -0.638 0.557", "N 0.284 -2.307 0.068", "N -1.606 -0.096 1.136", "N 1.357 0.455 0.522", "F 0.407 -1.073 2.210", "O -1.449 2.748 1.028", "O -0.800 2.359 -1.584", "O 3.000 -1.619 -0.549", "H -1.317 -0.578 -1.561", "H 2.676 -0.745 -0.213", "H 0.254 -3.013 0.802", "H -0.192 -2.660 -0.760", "H -2.390 -0.130 0.485", "H -1.907 -0.463 2.036", "H 1.732 0.738 1.425", "H 0.057 2.711 -1.867", "H -1.510 1.775 1.215", "H 1.298 1.270 -0.085", "H -0.631 1.169 -1.409", "H -1.187 2.740 0.068", "H 0.266 -0.398 -1.873", "H 2.161 -2.129 -0.434"], "intermediate 2": ["N -0.045 -1.298 -0.095", "Si -0.757 -0.061 1.310", "N -2.021 0.418 0.175", "N 0.771 0.759 1.288", "N -1.044 -1.442 2.334", "F -1.372 1.024 2.511", "O 3.158 0.160 -0.997", "O 0.960 0.102 -2.335", "O -0.809 2.011 -1.850", "H 0.767 -1.819 0.248", "H -0.734 -2.001 -0.374", "H -2.823 0.880 0.601", "H -2.370 -0.289 -0.471", "H 1.469 0.639 0.558", "H 0.863 1.661 1.746", "H -0.561 -2.325 2.192", "H -1.214 -1.284 3.324", "H 3.592 0.999 -1.206", "H 2.312 0.144 -1.577", "H 0.270 -0.806 -0.969", "H 0.995 -0.346 -3.192", "H -0.129 1.321 -2.119", "H -1.278 1.555 -1.104"], "intermediate 3": ["N 0.354 1.615 -0.410", "Si 1.300 0.185 -0.695", "N 1.657 -0.367 -2.307", "N 1.801 -0.811 0.673", "N -0.407 -0.858 -0.756", "F 2.773 1.093 -0.627", "O -2.027 -0.404 1.507", "O 0.192 -0.032 2.899", "O -3.166 1.461 0.128", "H 0.822 2.453 -0.077", "H -0.603 1.578 -0.071", "H 0.937 -0.718 -2.932", "H 2.389 0.103 -2.833", "H 1.501 -1.785 0.686", "H 2.798 -0.783 0.880", "H -0.993 -0.759 0.113", "H -0.244 -1.858 -0.900", "H -0.691 -0.182 2.440", "H -2.612 -1.133 1.755", "H 0.839 -0.252 2.181", "H -0.998 -0.553 -1.535", "H -2.740 0.701 0.667", "H -2.885 1.304 -0.786"], "saddle 3": ["N -0.492 1.092 -0.507", "Si 0.990 0.214 -0.693", "N 1.892 0.589 -2.096", "N 0.920 -1.314 0.111", "N -0.382 -1.142 -2.443", "F 1.990 0.980 0.395", "O -1.001 0.471 3.712", "O -1.395 -1.393 1.895", "O -0.636 2.464 2.033", "H -1.329 0.520 -0.397", "H -0.678 1.791 -1.226", "H 1.716 0.155 -2.996", "H 2.863 0.876 -1.997", "H 0.723 -2.148 -0.437", "H 1.685 -1.503 0.758", "H -0.729 -0.502 -3.161", "H -1.208 -1.551 -1.999", "H -1.250 -0.677 2.600", "H -0.797 1.708 2.691", "H -0.611 -1.337 1.303", "H 0.095 -1.903 -2.932", "H -0.554 2.017 1.157", "H -1.811 0.592 4.229"], "the products' complex": ["N 0.630 -2.339 0.272", "Si 0.041 -1.106 -0.793", "N 0.934 0.246 0.412", "N 0.988 -0.440 -2.117", "N -0.366 0.087 3.075", "F -0.660 -2.293 -1.833", "O -0.196 2.181 -2.475", "O -1.430 -0.378 -0.514", "O -1.419 2.186 -0.119", "H -1.444 0.625 -0.315", "H 0.954 -2.155 1.217", "H 0.774 1.201 0.082", "H 1.947 0.119 0.487", "H 1.920 -0.084 -1.915", "H 1.031 -1.009 -2.961", "H 0.200 -0.088 3.908", "H -0.879 0.955 3.249", "H 0.197 1.274 -2.454", "H 0.312 -3.297 0.167", "H 0.538 0.199 1.377", "H -1.065 -0.659 3.034", "H -2.318 2.538 -0.190", "H -0.689 2.238 -1.594"]}, "run_times": ["search by a learned potential (OrbMol-v2) plus a model of solvation, 5 runs (10 to 23 atoms): 97 to 1,712 s each on 16 vCPUs (AMD EPYC, Intel Xeon).", "convergence of saddles, with the descents to their ends, by B3LYP-D4 in C-PCM water, in PySCF, 6 runs (23 atoms): 316 to 475 s each on 8 vCPUs (AMD EPYC).", "relaxation of the lowest candidates by B3LYP-D4 in C-PCM water, in PySCF, 6 runs (23 atoms): 41 to 393 s each on 8 vCPUs (AMD EPYC, Intel Xeon).", "vibrations by B3LYP-D4 in C-PCM water, in PySCF, 8 runs (23 atoms): 341 to 625 s each on 16 vCPUs (AMD EPYC, Intel Xeon).", "def2-TZVPD single points in PySCF, in four functionals in SMD water, and in ωB97M-V also in C-PCM and a vacuum, 15 runs (2 to 23 atoms): 11 to 564 s each on 4 vCPUs (AMD EPYC, Intel Xeon).", "relaxation of the lowest candidates by B3LYP-D4 in C-PCM water, in PySCF, 5 runs (2 to 13 atoms): 12 to 149 s each on 4 vCPUs (AMD EPYC, Intel Xeon).", "vibrations by B3LYP-D4 in C-PCM water, in PySCF, 5 runs (2 to 13 atoms): 7 to 189 s each on 4 vCPUs (AMD EPYC, Intel Xeon).", "search by a learned potential (OrbMol-v2) plus a model of solvation, 2 runs (2 to 4 atoms): 11 to 14 s each on 4 vCPUs (AMD EPYC)."]}